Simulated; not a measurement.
{"material": "amorphous Si₇₇N₂₃ at 2.655 g/cm³", "family": "covalent amorphous films", "design": {"base": "Si", "second": "N", "second_percent": 23, "third": null, "third_percent": 0, "fourth": null, "fourth_percent": 0, "packing": 105}, "nominal_atomic_percent": {"N": 23.0, "Si": 77.0}, "method": "One cell of this glass, which learned potentials quenched from the melt and DFT then relaxed. One cell's values scatter about the glass's. Springs hindered gas molecules from forming while it was hot, and where there is Si they also hinder any O from bonding to C or H. The density is an input. So fast a quench leaves far more dangling bonds than a real film has, and the composition may really crystallise or unmix. VASP then calculated the cells in r²SCAN+rVV10 at one k-point, without spin. A cell counts as relaxed if no force is over 0.15 eV/Å. A learned potential proposes how the ions follow a strain or a field, and directions in which it slides are pinned. That can leave one cell's modulus a fifth too high. The moduli are Voigt's averages, an upper bound. Neighbours are counted within 0.4 Å of the sum of their covalent radii but not across four-membered rings, and their means are over the atoms other than hydrogen. The mean bond length averages each kind of bond's median, and leaves out bonds to hydrogen. The formation energy is from the elements' crystals and molecules, whose runs had their own cutoff and k-meshes, with no correction. The electrons' responses are plain r²SCAN's. The spectrum is of independent electrons on a finer mesh, with the empty bands raised by HSE06's shift. The index is at 633 nm, from ε∞ in a finite field, with that spectrum's dispersion. A defect's absorption can pull a cell's index below √ε∞.", "check_against_measurements": {"summary": "Against measurements on deposited films, at their measured densities, this method's mean error, and its root-mean-square error in a change, were: Young's modulus 15% high and 31% (9 cases, and 4 with no value); index 31% high and 76% (10 cases, and 7 with no value); dielectric constant κ 4% low and 23% (13 cases, and 1 with no value). Over amorphous materials of all sorts, they were 1% high and 2% for 50 bond lengths, and 1% high and 13% for 53 coordination numbers. The index did no better than predicting no change. No formation energy or thermal conductivity was compared.", "properties": {"Young's modulus": {"bar": "missed, with an error in a change of 31%, against a bar of 22% and 143% for predicting no change", "least_change_taken_as_resolved": "37%"}, "dielectric constant κ": {"bar": "missed, with an error in a change of 23%, against a bar of 15% and 40% for predicting no change", "least_change_taken_as_resolved": "27%"}, "mean bond length": {"bar": "missed, with an error in a change of 2.7% among films, against a bar of 2% and 22% for predicting no change", "least_change_taken_as_resolved": "4%"}, "mean coordination number": {"bar": "missed, with an error in a change of 13% (15% among films), against a bar of 10% and 69% for predicting no change", "least_change_taken_as_resolved": "17%"}}, "failed": {"refractive index": "an error in a change of 76%, against a bar of 3.5% and 18% for predicting no change"}}, "atoms_in_the_cell": {"N": 22, "Si": 75}, "density_g_per_cm3": 2.655, "youngs_modulus_gpa": 152.606, "mean_coordination": 3.794, "mean_bond_length_angstrom": 2.14, "formation_energy_ev_per_atom": -0.205, "pressure_gpa": 1.737, "bulk_modulus_gpa": 107.158, "shear_modulus_gpa": 60.431, "hse06_gap_between_levels_at_gamma_ev": 0.539, "failures": ["It gave no response to a field. Its ε∞ was very uneven or far too large, as a level in the gap can make it, and is left out."], "structure_from_the_learned_potential": {"cubic_cell_side_angstrom": 11.473, "positions_angstrom": {"N": [[1.132, 9.24, 8.777], [10.576, 7.77, 7.575], [2.787, 9.229, 6.666], [7.9, 7.962, 6.603], [5.402, 9.178, 7.072], [8.647, 5.677, 5.239], [8.918, 5.745, 8.017], [6.379, 8.173, 11.423], [4.975, 10.151, 9.825], [0.349, 7.476, 5.145], [9.245, 8.381, 4.236], [11.451, 9.633, 3.427], [7.005, 3.696, 4.271], [1.618, 6.666, 7.54], [11.146, 9.954, 6.218], [8.643, 3.308, 6.669], [7.57, 10.412, 8.016], [11.054, 5.027, 6.442], [8.445, 8.185, 9.364], [10.126, 10.427, 8.915], [7.714, 10.488, 10.844], [3.706, 7.809, 8.869]], "Si": [[11.063, 6.171, 2.157], [10.401, 1.209, 3.209], [1.76, 3.253, 7.899], [5.102, 8.826, 8.727], [0.579, 3.633, 5.953], [6.902, 10.708, 4.736], [6.18, 1.084, 5.897], [1.428, 10.613, 3.654], [5.615, 4.039, 1.441], [7.049, 9.467, 6.678], [10.957, 1.621, 5.449], [8.82, 9.091, 2.637], [7.77, 7.844, 0.989], [7.388, 0.637, 7.741], [6.767, 1.817, 9.647], [3.568, 11.228, 9.507], [6.005, 5.405, 9.294], [5.069, 10.845, 1.716], [1.918, 3.63, 4.0], [1.269, 7.084, 3.705], [0.283, 2.852, 11.255], [6.797, 0.894, 2.036], [1.219, 1.548, 9.433], [4.234, 8.68, 5.898], [5.031, 9.402, 3.717], [3.378, 6.562, 0.485], [0.046, 10.997, 0.298], [0.24, 5.133, 10.405], [8.352, 4.69, 3.837], [5.905, 2.754, 3.288], [3.369, 1.096, 1.765], [7.928, 3.939, 0.96], [9.319, 7.32, 10.778], [7.784, 0.715, 11.38], [3.684, 2.056, 3.9], [1.853, 5.393, 8.743], [8.122, 7.313, 4.992], [10.928, 9.272, 1.788], [2.085, 8.492, 0.569], [3.06, 5.606, 3.943], [3.987, 2.939, 7.575], [10.024, 1.254, 11.174], [4.43, 1.945, 9.679], [1.049, 0.737, 2.011], [4.714, 6.009, 2.288], [1.656, 10.066, 10.273], [2.301, 8.199, 7.964], [8.59, 5.922, 1.934], [3.935, 1.153, 6.045], [4.559, 6.365, 5.565], [6.681, 7.571, 9.79], [3.89, 2.904, 0.298], [8.479, 11.298, 3.172], [0.045, 7.289, 0.18], [10.494, 0.755, 8.968], [9.681, 3.262, 2.488], [11.109, 9.405, 7.882], [6.024, 7.245, 3.856], [9.334, 1.71, 7.074], [10.83, 8.868, 4.841], [7.016, 3.267, 5.961], [0.833, 11.253, 5.873], [9.338, 4.871, 6.602], [8.942, 7.42, 7.827], [8.505, 9.986, 9.366], [3.81, 6.256, 9.712], [0.506, 3.952, 2.084], [5.487, 4.723, 7.075], [2.162, 4.515, 0.461], [9.432, 5.232, 9.617], [7.632, 3.898, 10.153], [0.162, 6.673, 6.639], [2.711, 8.848, 2.878], [6.024, 9.898, 11.187], [2.753, 10.954, 7.185]]}}, "structure_relaxed_by_dft": {"cubic_cell_side_angstrom": 11.473, "positions_angstrom": {"N": [[1.136, 9.22, 8.79], [10.589, 7.758, 7.579], [2.797, 9.263, 6.683], [7.899, 7.95, 6.632], [5.42, 9.205, 7.059], [8.617, 5.656, 5.26], [8.958, 5.727, 8.037], [6.396, 8.165, 11.415], [4.963, 10.149, 9.832], [0.325, 7.481, 5.145], [9.213, 8.366, 4.242], [11.418, 9.642, 3.451], [6.982, 3.677, 4.285], [1.64, 6.665, 7.511], [11.127, 9.955, 6.232], [8.646, 3.289, 6.668], [7.581, 10.403, 8.056], [11.055, 5.022, 6.415], [8.464, 8.169, 9.392], [10.133, 10.417, 8.927], [7.695, 10.489, 10.869], [3.731, 7.797, 8.831]], "Si": [[10.996, 6.202, 2.134], [10.426, 1.234, 3.193], [1.77, 3.227, 7.851], [5.115, 8.838, 8.715], [0.584, 3.628, 5.923], [6.962, 10.706, 4.745], [6.191, 1.054, 5.92], [1.45, 10.557, 3.67], [5.587, 4.076, 1.438], [7.076, 9.481, 6.693], [10.954, 1.614, 5.438], [8.79, 9.112, 2.657], [7.784, 7.872, 0.998], [7.395, 0.632, 7.766], [6.761, 1.812, 9.661], [3.54, 11.235, 9.51], [6.039, 5.41, 9.272], [5.07, 10.864, 1.725], [1.898, 3.638, 3.944], [1.206, 7.072, 3.689], [0.252, 2.796, 11.199], [6.789, 0.922, 2.079], [1.251, 1.503, 9.381], [4.234, 8.743, 5.882], [5.068, 9.425, 3.721], [3.449, 6.664, 0.459], [0.018, 10.942, 0.313], [0.337, 5.099, 10.369], [8.317, 4.684, 3.845], [5.865, 2.777, 3.282], [3.362, 1.117, 1.771], [7.908, 3.975, 0.958], [9.367, 7.323, 10.827], [7.761, 0.718, 11.409], [3.669, 2.062, 3.923], [1.897, 5.362, 8.678], [8.091, 7.297, 5.01], [10.925, 9.201, 1.82], [2.061, 8.507, 0.569], [3.04, 5.628, 3.94], [4.0, 2.929, 7.561], [9.998, 1.215, 11.184], [4.426, 1.948, 9.68], [1.059, 0.657, 2.02], [4.701, 6.048, 2.289], [1.644, 10.071, 10.286], [2.311, 8.205, 7.954], [8.536, 5.946, 1.959], [3.949, 1.116, 6.046], [4.554, 6.406, 5.555], [6.705, 7.578, 9.778], [3.848, 2.948, 0.278], [8.508, 11.324, 3.167], [0.101, 7.228, 0.122], [10.508, 0.755, 8.969], [9.656, 3.276, 2.492], [11.116, 9.397, 7.894], [6.025, 7.252, 3.852], [9.337, 1.691, 7.069], [10.794, 8.873, 4.86], [6.998, 3.264, 5.981], [0.821, 11.245, 5.867], [9.342, 4.857, 6.605], [8.958, 7.408, 7.842], [8.516, 9.982, 9.406], [3.84, 6.256, 9.698], [0.484, 3.932, 1.987], [5.479, 4.741, 7.055], [2.17, 4.683, 0.471], [9.461, 5.214, 9.644], [7.637, 3.883, 10.146], [0.166, 6.668, 6.637], [2.717, 8.78, 2.877], [6.007, 9.894, 11.2], [2.718, 10.984, 7.216]]}}, "run_times": ["melt and quenches on learned NEPs in LAMMPS, and an anneal on PET-MAD-S 1.6, 6 runs (97 to 103 atoms): 2,986 to 4,535 s each on 4 vCPUs (AMD EPYC, Intel Xeon).", "r²SCAN+rVV10 relaxation in VASP, 6 runs (97 to 103 atoms): 288 to 1,839 s each on 16 vCPUs (AMD EPYC, Intel Xeon).", "r²SCAN response to a field in VASP, 4 runs (97 to 103 atoms): 985 to 4,440 s each on 16 vCPUs (AMD EPYC, Intel Xeon).", "r²SCAN+rVV10 force constants in VASP, 4 runs (97 to 103 atoms): 396 to 1,180 s each on 16 vCPUs (AMD EPYC).", "r²SCAN+rVV10 elastic constants in VASP, 6 runs (97 to 103 atoms): 959 to 1,840 s each on 16 vCPUs (AMD EPYC, Intel Xeon).", "HSE06 levels in VASP, 4 runs (97 to 103 atoms): 125 to 160 s each on 16 vCPUs (AMD EPYC, Intel Xeon).", "r²SCAN optical spectrum in VASP, 4 runs (97 to 103 atoms): 392 to 546 s each on 16 vCPUs (AMD EPYC, Intel Xeon)."]}